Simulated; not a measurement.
{"formula": "ScIr4Zn8", "space_group": "I4/mmm", "property": "electric field gradients and quadrupole couplings", "method": {"name": "r²SCAN", "program": "dft", "known_error": "These runs use's own PAW data, which differ from the ground state's."}, "notes": ["The gradients are for atoms at rest. Vzz is the tensor's principal value of largest size. A coupling is the size of eQVzz/h, for the isotope's tabulated quadrupole moment Q (Stone, IAEA, INDC(NDS)-0833, 2021). A site's number counts its element's sites in the structure's order.", "Spin–orbit coupling is left out, which can move the gradients at and beside Ir. In our tests it moved some heavy elements' by next to nothing, and Bi's in Bi₂Se₃ by over half."], "caution": "Some of these results are doubtful; see the notes after them.", "structure": {"cell": {"a": 8.438, "c": 5.579}, "sites": [["Sc", "2a", 0, 0, 0], ["Ir", "8f", 0.25, 0.25, 0.25], ["Zn", "8i", 0.3266, 0, 0], ["Zn", "8j", 0.2747, 0.5, 0]], "relaxed_in": "r²SCAN", "starting_structure": "a guess, made by putting other elements into a known structure and scaling its cell"}, "values": {"sites": {"Sc": {"Vzz_1e21_V_per_m2": 2.74, "asymmetry": 0.0, "isotope": "45Sc", "quadrupole_coupling_size_MHz": 14.6, "highest_NQR_line_MHz": 3.13}, "Ir": {"Vzz_1e21_V_per_m2": -27.4, "asymmetry": 0.06, "Vzz_axis": "towards a neighbouring Ir", "isotope": "191Ir", "quadrupole_coupling_size_MHz": 542, "highest_NQR_line_MHz": 271}, "Zn1": {"Vzz_1e21_V_per_m2": 10.4, "asymmetry": 0.89, "isotope": "67Zn", "quadrupole_coupling_size_MHz": 30.8, "highest_NQR_line_MHz": 8.29}, "Zn2": {"Vzz_1e21_V_per_m2": 10.3, "asymmetry": 0.86, "isotope": "67Zn", "quadrupole_coupling_size_MHz": 30.5, "highest_NQR_line_MHz": 8.23}}}, "ground_state": {"method": "r²SCAN", "program": "dft", "energy_above_hull_meV_per_atom": 67, "magnetic_order": "none"}, "notes_on_the_results": {"notes": ["Among the atoms of Ir, Vzz lies along 4 different directions.", "By Löwdin's projections in the DFT code, Ir's d orbitals hold 8.52 electrons, and dxy + dx²−y² − (dxz + dyz)/2 − dz² is +0.13, with z along the axis of Vzz. These counts move charge from anions to cations, so they compare only between sites with like neighbours, and to about 0.03 electron. A positive imbalance makes Vzz more positive, but uneven p orbitals, which aren't counted, often outweigh it.", "The gradient at Ir is less sure than the known error says.", "At Sc, Zn1 and Zn2, a coarser mesh of k-points may change the gradient by up to a quarter, or by 0.04 × 10²¹ V/m² where it is small.", "Where the asymmetry is near 1, Vzz's sign and axis say little."]}, "run_times": {"this_property": ["r²SCAN single point with electric field gradients (13 atoms, 1,215 k-points): 70 s on 4 vCPUs (Intel Xeon).", "r²SCAN single point with electric field gradients on a coarser k-mesh as a check (13 atoms, 500 k-points): 20 s on 4 vCPUs (Intel Xeon).", "r²SCAN single point (13 atoms, 500 k-points): 60 s on 4 vCPUs (Intel Xeon).", "Together these used 10 vCPU-minutes."]}}